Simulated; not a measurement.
{"series": "Wet etching of Si(NH₂)(OH)₂–NHSiH₃, with 3 further water molecules", "what_changes": "the etchant", "about": "These values are gathered from the members' own records, and the series may have further members that aren't given here. A pair of members is compared in the methods that have both. The methods disagree on it if two put it in opposite orders, each by more than any stated margin, and it's otherwise too close to tell if one is within that margin. Signs are counted likewise. A percentage is null where the mean size is within the margin. Agreement between methods doesn't show that they're right.", "quantities": [{"quantity": "the free-energy barrier at 25 °C, in kJ/mol, as the largest rise from the separate reactants, their complex or an intermediate", "methods_and_checks": ["Each cluster is a free molecule, whose name gives the bond that breaks after a dash, or as atoms 1 and 2 of its SMILES, and one step's rate isn't a film's etch rate. The functionals' values are def2-TZVPD single points by PySCF 2.15.1, in SMD water unless another continuum is named, on B3LYP-D4's structures, which a learned potential proposed, and with B3LYP-D4's vibrations. Any CCSD(T) is Psi4 1.11's DLPNO, with MP2's correction to the basis limit and ωB97M-V's solvation. The separate reactants are the cluster alone, and the etchant with its waters, each at 1 mol/L but for water, which is pure. Every method's barrier is along the path whose top is the lowest found by ωB97M-V, though it may start from a minimum beside that path, and every method's highest free energy is on that same path, which needn't be the lowest by the other methods. These calculations missed their check against measurements. ωB97M-V's barriers are 13 kJ/mol (17%) off on average for molecules in water, and order 49 of 53 clearly different pairs rightly, but its differences are about as far off as the measured ones are large. Against films' etch rates it's 27 kJ/mol (30%) off for Si, Ge and their compounds, and 44 (54%) too low for metals' oxides. It orders only 24 of 35 clear pairs of films rightly, and wrongly makes nitride faster than silica in dilute HF, and Ge slower than Si in H₂O₂.", {"for": ["OH⁻", "H₃O⁺ (hydrolysis)", "water, helped by H₃PO₄", "water, helped by NH₃", "OH⁻ with N(CH₃)₄⁺"], "about": "Water's own path also runs in such a bath, so a barrier above water's doesn't mean that this etchant slows the step."}, {"for": ["two HF", "HF with H₃O⁺", "F⁻ with NH₄⁺", "HF₂⁻ with NH₄⁺", "HF with HCl", "HF with H₃PO₄", "H₃PO₄ with H₃O⁺", "OH⁻ with N(CH₃)₄⁺"], "about": "The etchant's parts start together, and the cost of bringing them together from a dilute bath is left out."}]}, {"quantity": "the path's highest free energy above the separate reactants at 25 °C, in kJ/mol", "methods_and_checks": ["Each cluster is a free molecule, whose name gives the bond that breaks after a dash, or as atoms 1 and 2 of its SMILES, and one step's rate isn't a film's etch rate. The functionals' values are def2-TZVPD single points by PySCF 2.15.1, in SMD water unless another continuum is named, on B3LYP-D4's structures, which a learned potential proposed, and with B3LYP-D4's vibrations. Any CCSD(T) is Psi4 1.11's DLPNO, with MP2's correction to the basis limit and ωB97M-V's solvation. The separate reactants are the cluster alone, and the etchant with its waters, each at 1 mol/L but for water, which is pure. Every method's barrier is along the path whose top is the lowest found by ωB97M-V, though it may start from a minimum beside that path, and every method's highest free energy is on that same path, which needn't be the lowest by the other methods. These calculations missed their check against measurements. ωB97M-V's barriers are 13 kJ/mol (17%) off on average for molecules in water, and order 49 of 53 clearly different pairs rightly, but its differences are about as far off as the measured ones are large. Against films' etch rates it's 27 kJ/mol (30%) off for Si, Ge and their compounds, and 44 (54%) too low for metals' oxides. It orders only 24 of 35 clear pairs of films rightly, and wrongly makes nitride faster than silica in dilute HF, and Ge slower than Si in H₂O₂.", {"for": ["OH⁻", "H₃O⁺ (hydrolysis)", "water, helped by H₃PO₄", "water, helped by NH₃", "OH⁻ with N(CH₃)₄⁺"], "about": "Water's own path also runs in such a bath, so a barrier above water's doesn't mean that this etchant slows the step."}, {"for": ["two HF", "HF with H₃O⁺", "F⁻ with NH₄⁺", "HF₂⁻ with NH₄⁺", "HF with HCl", "HF with H₃PO₄", "H₃PO₄ with H₃O⁺", "OH⁻ with N(CH₃)₄⁺"], "about": "The etchant's parts start together, and the cost of bringing them together from a dilute bath is left out."}], "members": [{"member": "water", "ωB97M-V": 53.8, "PBE0-D3(BJ)": 44.7, "r²SCAN-D4": 33.8, "LC-ωPBE-D3(BJ)": 44.5, "CCSD(T)": 62.2, "ωB97M-V in C-PCM": 60.8}, {"member": "OH⁻", "ωB97M-V": 44.7, "PBE0-D3(BJ)": 48.9, "r²SCAN-D4": 42.0, "LC-ωPBE-D3(BJ)": 50.9, "CCSD(T)": 49.3, "ωB97M-V in C-PCM": 50.9}, {"member": "H₃O⁺ (hydrolysis)", "ωB97M-V": 7.8, "PBE0-D3(BJ)": 8.8, "r²SCAN-D4": 4.3, "LC-ωPBE-D3(BJ)": 10.1, "CCSD(T)": 11.8, "ωB97M-V in C-PCM": 9.0}, {"member": "HF", "ωB97M-V": 15.7, "PBE0-D3(BJ)": 20.6, "r²SCAN-D4": 11.5, "LC-ωPBE-D3(BJ)": 18.7, "CCSD(T)": 23.2, "ωB97M-V in C-PCM": 20.9}, {"member": "F⁻", "ωB97M-V": 69.2, "PBE0-D3(BJ)": 65.3, "r²SCAN-D4": 54.2, "LC-ωPBE-D3(BJ)": 72.6, "CCSD(T)": 72.7, "ωB97M-V in C-PCM": 66.7}, {"member": "HF₂⁻", "ωB97M-V": 38.3, "PBE0-D3(BJ)": 40.6, "r²SCAN-D4": 26.4, "LC-ωPBE-D3(BJ)": 41.2, "ωB97M-V in C-PCM": 43.5}, {"member": "two HF", "ωB97M-V": 4.9, "PBE0-D3(BJ)": 11.7, "r²SCAN-D4": 1.6, "LC-ωPBE-D3(BJ)": 9.6, "ωB97M-V in C-PCM": 8.7}, {"member": "H₂F₃⁻", "ωB97M-V": 8.7, "PBE0-D3(BJ)": 18.3, "r²SCAN-D4": 4.5, "LC-ωPBE-D3(BJ)": 16.7, "ωB97M-V in C-PCM": 23.4}, {"member": "HF with H₃O⁺", "ωB97M-V": -10.2, "PBE0-D3(BJ)": -5.1, "r²SCAN-D4": -10.5, "LC-ωPBE-D3(BJ)": -6.2, "ωB97M-V in C-PCM": -17.8}, {"member": "F⁻ with NH₄⁺", "ωB97M-V": 54.8, "PBE0-D3(BJ)": 52.8, "r²SCAN-D4": 46.6, "LC-ωPBE-D3(BJ)": 58.0, "ωB97M-V in C-PCM": 50.1}, {"member": "HF₂⁻ with NH₄⁺", "ωB97M-V": 23.8, "PBE0-D3(BJ)": 23.4, "r²SCAN-D4": 14.7, "LC-ωPBE-D3(BJ)": 21.6, "ωB97M-V in C-PCM": 33.2}, {"member": "HF with HCl", "ωB97M-V": -19.7, "PBE0-D3(BJ)": -13.6, "r²SCAN-D4": -18.5, "LC-ωPBE-D3(BJ)": -15.6, "ωB97M-V in C-PCM": -18.8}, {"member": "HF with H₃PO₄", "ωB97M-V": 10.8, "PBE0-D3(BJ)": 8.4, "r²SCAN-D4": 2.9, "LC-ωPBE-D3(BJ)": 7.5, "ωB97M-V in C-PCM": 18.3}, {"member": "H₃PO₄", "ωB97M-V": 9.4, "PBE0-D3(BJ)": 8.3, "r²SCAN-D4": 0.7, "LC-ωPBE-D3(BJ)": 10.8, "ωB97M-V in C-PCM": 8.3}, {"member": "H₂PO₄⁻", "ωB97M-V": 22.3, "PBE0-D3(BJ)": 21.5, "r²SCAN-D4": 17.7, "LC-ωPBE-D3(BJ)": 20.0, "ωB97M-V in C-PCM": 24.3}, {"member": "H₃PO₄ with H₃O⁺", "ωB97M-V": -7.5, "PBE0-D3(BJ)": -7.3, "r²SCAN-D4": -6.6, "LC-ωPBE-D3(BJ)": -5.6, "ωB97M-V in C-PCM": -6.0}, {"member": "water, helped by H₃PO₄", "ωB97M-V": 15.7, "PBE0-D3(BJ)": 14.7, "r²SCAN-D4": 9.4, "LC-ωPBE-D3(BJ)": 16.4, "ωB97M-V in C-PCM": 16.6}, {"member": "water, helped by NH₃", "ωB97M-V": 49.5, "PBE0-D3(BJ)": 49.7, "r²SCAN-D4": 41.1, "LC-ωPBE-D3(BJ)": 48.3, "ωB97M-V in C-PCM": 60.4}, {"member": "OH⁻ with N(CH₃)₄⁺", "ωB97M-V": 50.5, "PBE0-D3(BJ)": 44.9, "r²SCAN-D4": 39.0, "LC-ωPBE-D3(BJ)": 51.0, "ωB97M-V in C-PCM": 52.6}, {"member": "HO₂⁻, keeping its O–O bond", "ωB97M-V": 52.5, "PBE0-D3(BJ)": 47.9, "r²SCAN-D4": 39.0, "LC-ωPBE-D3(BJ)": 53.9, "ωB97M-V in C-PCM": 51.2}], "agreement": {"margin": 4.0, "all methods": {"on_each_member's_sign": {"agree": 17, "disagree": 0, "too_close_to_tell": 3}, "on_each_pair's_order": {"agree": 151, "disagree": 8, "too_close_to_tell": 31}}, "PBE0-D3(BJ) against ωB97M-V": {"on_each_member's_sign": {"agree": 20, "disagree": 0}, "on_each_pair's_order": {"agree": 157, "disagree": 2, "too_close_to_tell": 31}, "mean_difference": 0.475, "mean_absolute_difference_as_percent_of_the_mean_size": 12.5, "mean_absolute_difference_in_changes_between_members_as_percent_of_their_mean_size": 18.2}, "r²SCAN-D4 against ωB97M-V": {"on_each_member's_sign": {"agree": 17, "disagree": 0, "too_close_to_tell": 3}, "on_each_pair's_order": {"agree": 164, "disagree": 2, "too_close_to_tell": 24}, "mean_difference": -7.06, "mean_absolute_difference_as_percent_of_the_mean_size": 25.5, "mean_absolute_difference_in_changes_between_members_as_percent_of_their_mean_size": 21.4}, "LC-ωPBE-D3(BJ) against ωB97M-V": {"on_each_member's_sign": {"agree": 20, "disagree": 0}, "on_each_pair's_order": {"agree": 158, "disagree": 1, "too_close_to_tell": 31}, "mean_difference": 1.47, "mean_absolute_difference_as_percent_of_the_mean_size": 11.6, "mean_absolute_difference_in_changes_between_members_as_percent_of_their_mean_size": 14.2}, "ωB97M-V in C-PCM against ωB97M-V": {"on_each_member's_sign": {"agree": 20, "disagree": 0}, "on_each_pair's_order": {"agree": 158, "disagree": 2, "too_close_to_tell": 30}, "mean_difference": 3.07, "mean_absolute_difference_as_percent_of_the_mean_size": 16.8, "mean_absolute_difference_in_changes_between_members_as_percent_of_their_mean_size": 21.1}, "CCSD(T) against ωB97M-V": {"on_each_member's_sign": {"agree": 5, "disagree": 0}, "on_each_pair's_order": {"agree": 10, "disagree": 0}, "mean_difference": 5.6, "mean_absolute_difference_as_percent_of_the_mean_size": 14.6, "mean_absolute_difference_in_changes_between_members_as_percent_of_their_mean_size": 8.3}}}, {"quantity": "the free energy of the whole reaction with the neutral reagent, between separate molecules with no explicit water at 25 °C, in kJ/mol", "methods_and_checks": ["Each cluster is a free molecule, whose name gives the bond that breaks after a dash, or as atoms 1 and 2 of its SMILES, and one step's rate isn't a film's etch rate. The functionals' values are def2-TZVPD single points by PySCF 2.15.1, in SMD water unless another continuum is named, on B3LYP-D4's structures, which a learned potential proposed, and with B3LYP-D4's vibrations. Any CCSD(T) is Psi4 1.11's DLPNO, with MP2's correction to the basis limit and ωB97M-V's solvation. The separate reactants are the cluster alone, and the etchant with its waters, each at 1 mol/L but for water, which is pure.", "Against eight measured equilibria, ωB97M-V's net reactions are 28 kJ/mol (109%) too favourable for the four in which HF replaces a borate's OH, and 6 (47%) off on average for the rest.", {"for": ["HF"], "about": "Against the NBS tables (Wagman et al., J. Phys. Chem. Ref. Data 11, Suppl. 2, 1982), ωB97M-V in SMD hydrates a lone HF 14 kJ/mol (43%) too weakly, and a water 4 kJ/mol (16%) too strongly, which by itself makes the side with HF too high."}], "members": [{"member": "water", "ωB97M-V": -38.7, "PBE0-D3(BJ)": -35.5, "r²SCAN-D4": -41.0, "LC-ωPBE-D3(BJ)": -34.6, "CCSD(T)": -36.9, "ωB97M-V in C-PCM": -43.2}, {"member": "HF", "ωB97M-V": -77.0, "PBE0-D3(BJ)": -72.2, "r²SCAN-D4": -81.1, "LC-ωPBE-D3(BJ)": -72.1, "CCSD(T)": -75.2, "ωB97M-V in C-PCM": -79.0}, {"member": "H₃PO₄", "note": "The form of N[Si](O)(O)OP(=O)(O)O that is used has NH₃(Si) and O(P) in place of the named form's NH₂(Si) and OH(P), since none was found that is clearly lower by ωB97M-V.", "ωB97M-V": -43.5, "PBE0-D3(BJ)": -45.2, "r²SCAN-D4": -50.0, "LC-ωPBE-D3(BJ)": -45.0, "CCSD(T)": -43.3, "ωB97M-V in C-PCM": -39.1}], "agreement": {"margin": 4.0, "all methods": {"on_each_member's_sign": {"agree": 3, "disagree": 0}, "on_each_pair's_order": {"agree": 2, "disagree": 1}}, "PBE0-D3(BJ) against ωB97M-V": {"on_each_member's_sign": {"agree": 3, "disagree": 0}, "on_each_pair's_order": {"agree": 3, "disagree": 0}, "mean_difference": 2.1, "mean_absolute_difference_as_percent_of_the_mean_size": 6.1, "mean_absolute_difference_in_changes_between_members_as_percent_of_their_mean_size": 17.0}, "r²SCAN-D4 against ωB97M-V": {"on_each_member's_sign": {"agree": 3, "disagree": 0}, "on_each_pair's_order": {"agree": 3, "disagree": 0}, "mean_difference": -4.3, "mean_absolute_difference_as_percent_of_the_mean_size": 8.1, "mean_absolute_difference_in_changes_between_members_as_percent_of_their_mean_size": 11.0}, "LC-ωPBE-D3(BJ) against ωB97M-V": {"on_each_member's_sign": {"agree": 3, "disagree": 0}, "on_each_pair's_order": {"agree": 3, "disagree": 0}, "mean_difference": 2.5, "mean_absolute_difference_as_percent_of_the_mean_size": 6.6, "mean_absolute_difference_in_changes_between_members_as_percent_of_their_mean_size": 16.7}, "CCSD(T) against ωB97M-V": {"on_each_member's_sign": {"agree": 3, "disagree": 0}, "on_each_pair's_order": {"agree": 3, "disagree": 0}, "mean_difference": 1.27, "mean_absolute_difference_as_percent_of_the_mean_size": 2.4, "mean_absolute_difference_in_changes_between_members_as_percent_of_their_mean_size": 4.2}, "ωB97M-V in C-PCM against ωB97M-V": {"on_each_member's_sign": {"agree": 3, "disagree": 0}, "on_each_pair's_order": {"agree": 2, "disagree": 1}, "mean_difference": -0.7, "mean_absolute_difference_as_percent_of_the_mean_size": 6.8, "mean_absolute_difference_in_changes_between_members_as_percent_of_their_mean_size": 23.2}}}]}